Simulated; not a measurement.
{"material": "amorphous Ca₀.₆Hf₀.₄O₁.₄ on monolayer MoTe₂", "family": "amorphous insulators on monolayer channels", "design": {"channel": "MoTe2", "host": "Ca", "guest": "Hf", "share": 0.4, "nitrogen": 0}, "what": "one periodic stack of amorphous Ca₀.₆Hf₀.₄O₁.₄ and monolayer MoTe₂, with two interfaces", "formula": "Ca36Hf24Mo12H8O88Te24", "method": "A stack is periodic, with one perfect trigonal prismatic sheet of 12 formula units between the two faces of a film of the insulator. The film was melted and quenched alone by the learned potential PET-MAD, with every mass set to 25 u, and four hydrogens on each face, which extra anions balance (two H₂O in an oxide). Restraints kept it within 21 Å, the anions apart, and each hydrogen on an anion near its face. That potential, with D3's dispersion, laid the sheet on the film and set the stack's height. Then r²SCAN+rVV10 relaxed its atoms for up to about eight steps at Γ, and r²SCAN at one other k-point lined up the sheet and the film's middle by the potentials at their atoms. The insulator's edges are medians over 6 cells of the glass alone, which PET-MAD quenched and r²SCAN relaxed. They are from PBE0 with 1/ε∞ of exact exchange, in one snapshot of PET-MAD's zero-point and 300 K vibrations. The sheet is cut from the 2H crystal, as r²SCAN+rVV10 relaxes that. Its edges are the free sheet's in HSE06, each moved as spin–orbit coupling moves r²SCAN's. The code is our DFT code, but for the crystal, the spin–orbit shifts and the glass's ε∞, which are VASP's.", "check_against_measurements": {"summary": "This method failed its check, against 20 barriers for holes by photoemission on MoS₂ and WS₂ of one or more layers. A change of insulator was 1.31 eV off (root mean square), where 0.5 was allowed and predicting no change gives 1.28. The values were 1.0 eV off, and the worst, one each of TiO₂ and ZnO, 2.5 eV. Three changes of channel on silica were 0.95 eV off, against 0.57. Six conduction edges by internal photoemission were from 0.4 eV too low to 1.4 eV too high. These figures are from before hydrogen was tethered to the anions in the melt. The channel's gap, which the barrier for electrons subtracts, is unchecked, as are the density, the permittivity and the bonds.", "properties": {}}, "caveats": ["The barriers rest on the dipoles of the film's faces, which the potential and the assumed amount of hydrogen set, and the standard errors leave that out. The potential feels no long-range field, and nothing keeps a film unpolarised. So a stack's barriers are for the film's middle, between faces whose own can differ by 2 eV. An insulator that is grown on a sheet may meet it quite differently, and its screening of the sheet's gap isn't included.", "A stack has a gap if r²SCAN gives it over 0.3 eV at its one k-point. The others are averaged in, and the mean is unsound if they are the majority.", "By our own rule, a cell is partly crystallised if its cations' strongest Bragg peak is over half a perfect crystal's. Glassy ones have 0.15 to 0.4 of it, and some lie between.", "The hybrid's gaps of these glasses can miss those of real films by about 2 eV either way. Silica's is 9.9 eV against a measured 8.9 (Afanas'ev and Stesmans, 2000).", "The quick quench leaves defects in some films, such as molecules of water, or silicon with under four anions."], "this_stack": {"electron_barrier_ev": 2.925, "hole_barrier_ev": 1.659, "r2scan_gap_at_one_k_point_ev": 1.444}, "mean_of_all_stacks": {"electron_barrier_ev": 2.956, "hole_barrier_ev": 1.628, "percent_with_a_gap": 100.0}, "partly_crystallised": false, "strongest_bragg_peak_of_the_cations": 0.214, "closest_pair_across_without_hydrogen": {"atoms": "Te–O", "angstrom": 2.93}, "hydrogens_on_no_anion": 0, "oxygens_with_two_or_more_hydrogens": 0, "quench_ps": 14.7, "structure_from_learned_potential": {"lattice_angstrom": [[12.271, 0.0, 0.0], [-6.135, 10.627, 0.0], [0.0, 0.0, 24.908]], "sites_fractional": [["Mo", 0.1444, 0.6694, 0.0726], ["Te", 0.8131, 0.3385, 0.0015], ["Te", 0.8126, 0.3357, 0.1463], ["Mo", 0.3135, 0.0098, 0.0709], ["Te", 0.9782, 0.6693, 0.0013], ["Te", 0.9814, 0.6715, 0.1457], ["Mo", 0.146, 0.1708, 0.0732], ["Te", 0.8132, 0.8366, 0.0022], ["Te", 0.815, 0.8391, 0.1457], ["Mo", 0.3155, 0.5046, 0.0738], ["Te", 0.98, 0.1708, 0.0007], ["Te", 0.9803, 0.1707, 0.1452], ["Mo", 0.4827, 0.8369, 0.0717], ["Te", 0.1471, 0.502, 0.0012], ["Te", 0.1462, 0.504, 0.1437], ["Mo", 0.478, 0.3349, 0.0754], ["Te", 0.1445, 0.0051, 0.9998], ["Te", 0.1479, 0.0054, 0.1449], ["Mo", 0.6461, 0.6715, 0.0746], ["Te", 0.3152, 0.3376, 0.0023], ["Te", 0.311, 0.3357, 0.1463], ["Mo", 0.8138, 0.0048, 0.073], ["Te", 0.4812, 0.6688, 0.0006], ["Te", 0.4803, 0.6719, 0.1462], ["Mo", 0.6459, 0.171, 0.073], ["Te", 0.3131, 0.838, 0.0013], ["Te", 0.3138, 0.8422, 0.1405], ["Mo", 0.8141, 0.5041, 0.0748], ["Te", 0.4812, 0.1745, 0.9998], ["Te", 0.4791, 0.1684, 0.1457], ["Mo", 0.9811, 0.8374, 0.0735], ["Te", 0.6434, 0.5011, 0.0047], ["Te", 0.6463, 0.5041, 0.1469], ["Mo", 0.9786, 0.3361, 0.0733], ["Te", 0.6482, 0.0055, 0.0002], ["Te", 0.6465, 0.0036, 0.144], ["O", 0.2363, 0.0971, 0.6811], ["O", 0.6162, 0.8497, 0.5506], ["O", 0.055, 0.0443, 0.8298], ["O", 0.2561, 0.3157, 0.7599], ["O", 0.2525, 0.2192, 0.3847], ["Ca", 0.6855, 0.0609, 0.5713], ["O", 0.5155, 0.4329, 0.3461], ["Ca", 0.2444, 0.8783, 0.7424], ["O", 0.4934, 0.8752, 0.8587], ["O", 0.792, 0.3215, 0.721], ["Hf", 0.0645, 0.1536, 0.3446], ["Ca", 0.2759, 0.7476, 0.6076], ["Ca", 0.7911, 0.0163, 0.7029], ["O", 0.086, 0.6175, 0.8705], ["O", 0.5121, 0.8837, 0.4384], ["O", 0.1202, 0.9034, 0.4917], ["Ca", 0.4826, 0.2702, 0.4906], ["O", 0.9298, 0.3215, 0.3936], ["Ca", 0.2499, 0.4532, 0.6914], ["O", 0.6157, 0.9998, 0.6558], ["O", 0.8336, 0.4744, 0.6132], ["O", 0.7712, 0.4274, 0.327], ["Hf", 0.1034, 0.4668, 0.3725], ["O", 0.2931, 0.6794, 0.5181], ["O", 0.9644, 0.4888, 0.5016], ["O", 0.9588, 0.9761, 0.7152], ["O", 0.3131, 0.1134, 0.7897], ["O", 0.3908, 0.0425, 0.472], ["Hf", 0.6589, 0.0009, 0.8279], ["Ca", 0.0438, 0.8959, 0.2842], ["O", 0.9189, 0.1487, 0.2924], ["Ca", 0.9178, 0.634, 0.8353], ["Ca", 0.6854, 0.8747, 0.4658], ["O", 0.1071, 0.8313, 0.8167], ["O", 0.8202, 0.8057, 0.5168], ["O", 0.375, 0.9294, 0.5594], ["Ca", 0.5334, 0.5874, 0.6666], ["O", 0.1564, 0.8889, 0.6038], ["O", 0.1737, 0.3543, 0.3346], ["Ca", 0.7565, 0.9526, 0.3273], ["Ca", 0.0591, 0.2245, 0.8012], ["O", 0.6313, 0.2233, 0.5791], ["Hf", 0.1923, 0.7622, 0.3549], ["O", 0.3065, 0.0292, 0.8945], ["Hf", 0.7481, 0.8307, 0.5909], ["O", 0.3275, 0.7246, 0.2542], ["O", 0.6598, 0.1642, 0.8347], ["O", 0.1388, 0.7576, 0.2735], ["O", 0.8247, 0.6269, 0.4433], ["O", 0.8303, 0.1292, 0.7835], ["O", 0.3938, 0.3811, 0.6639], ["Ca", 0.5952, 0.3846, 0.6124], ["Hf", 0.9773, 0.1807, 0.5854], ["O", 0.6005, 0.2905, 0.4185], ["Ca", 0.9388, 0.5796, 0.2871], ["O", 0.6776, 0.4399, 0.5227], ["O", 0.226, 0.1544, 0.4975], ["Ca", 0.4642, 0.0419, 0.2796], ["Ca", 0.5076, 0.2171, 0.8449], ["Ca", 0.2622, 0.8375, 0.8714], ["Hf", 0.8232, 0.2936, 0.7955], ["Hf", 0.5932, 0.3153, 0.3426], ["O", 0.1904, 0.4539, 0.443], ["O", 0.5874, 0.6548, 0.468], ["O", 0.5871, 0.939, 0.2785], ["Ca", 0.4075, 0.4405, 0.8276], ["Ca", 0.8383, 0.2796, 0.311], ["Hf", 0.2204, 0.2961, 0.4591], ["Hf", 0.6667, 0.3929, 0.7354], ["Hf", 0.8904, 0.1872, 0.4547], ["O", 0.8967, 0.8063, 0.6227], ["O", 0.7623, 0.2341, 0.4817], ["O", 0.0319, 0.4533, 0.2942], ["Hf", 0.1482, 0.5518, 0.8019], ["O", 0.0323, 0.5896, 0.3829], ["Hf", 0.3575, 0.2463, 0.7251], ["Ca", 0.9805, 0.6762, 0.6103], ["Hf", 0.2647, 0.013, 0.5433], ["O", 0.4195, 0.6864, 0.6289], ["O", 0.5288, 0.2531, 0.6913], ["Ca", 0.0053, 0.9976, 0.4998], ["Hf", 0.3712, 0.8565, 0.4838], ["O", 0.0515, 0.8266, 0.7086], ["O", 0.7746, 0.9613, 0.8723], ["Hf", 0.1441, 0.4925, 0.5273], ["Ca", 0.9645, 0.4064, 0.658], ["O", 0.2787, 0.7401, 0.7949], ["O", 0.6247, 0.1673, 0.33], ["O", 0.6754, 0.799, 0.6695], ["Ca", 0.8118, 0.7417, 0.7047], ["O", 0.3868, 0.1805, 0.5769], ["O", 0.8492, 0.7638, 0.7963], ["O", 0.6884, 0.5349, 0.6933], ["O", 0.169, 0.1381, 0.2863], ["O", 0.2656, 0.6345, 0.3516], ["Ca", 0.8273, 0.4343, 0.4248], ["Hf", 0.0671, 0.9637, 0.6509], ["Ca", 0.8533, 0.7561, 0.3724], ["O", 0.6169, 0.7366, 0.3477], ["Ca", 0.7308, 0.7541, 0.8686], ["Hf", 0.7066, 0.6174, 0.5028], ["O", 0.9434, 0.9639, 0.3441], ["O", 0.3912, 0.2869, 0.8801], ["Hf", 0.0155, 0.9056, 0.7797], ["O", 0.8699, 0.2629, 0.5886], ["Ca", 0.4649, 0.5484, 0.4022], ["O", 0.289, 0.5378, 0.8265], ["O", 0.1532, 0.2434, 0.882], ["Hf", 0.5058, 0.8245, 0.6833], ["O", 0.3894, 0.4576, 0.2649], ["O", 0.8379, 0.0175, 0.6159], ["O", 0.6319, 0.6241, 0.5806], ["O", 0.516, 0.3602, 0.7793], ["O", 0.1126, 0.5077, 0.7264], ["Hf", 0.7954, 0.3595, 0.5497], ["Ca", 0.2358, 0.0127, 0.4146], ["O", 0.7992, 0.6306, 0.9015], ["O", 0.8445, 0.7031, 0.288], ["Ca", 0.2375, 0.5121, 0.2668], ["O", 0.2305, 0.7931, 0.4351], ["Hf", 0.239, 0.1267, 0.8613], ["O", 0.4037, 0.3977, 0.4637], ["O", 0.5409, 0.6525, 0.8414], ["O", 0.0363, 0.1565, 0.4256], ["O", 0.0784, 0.079, 0.5867], ["O", 0.0511, 0.2837, 0.5142], ["Hf", 0.4428, 0.7187, 0.8066], ["Ca", 0.6139, 0.6, 0.2852], ["Ca", 0.5983, 0.1012, 0.4185], ["Ca", 0.0322, 0.6991, 0.4625], ["O", 0.4377, 0.6539, 0.7322], ["O", 0.2689, 0.4449, 0.5537], ["O", 0.1035, 0.5595, 0.5962], ["O", 0.8508, 0.0559, 0.5123], ["O", 0.3691, 0.8685, 0.682], ["Hf", 0.3365, 0.3036, 0.3086], ["Ca", 0.2672, 0.2706, 0.5948], ["Ca", 0.4795, 0.0801, 0.6379], ["O", 0.5958, 0.8903, 0.7632], ["O", 0.0797, 0.8388, 0.3673], ["Ca", 0.4527, 0.6334, 0.5441], ["O", 0.7644, 0.051, 0.4055], ["O", 0.4366, 0.2173, 0.2929], ["O", 0.0825, 0.2924, 0.6436], ["O", 0.3578, 0.9201, 0.3462], ["O", 0.9971, 0.3781, 0.8237], ["Ca", 0.463, 0.8011, 0.3459], ["O", 0.7704, 0.4296, 0.8074], ["H", 0.3576, 0.7636, 0.2199], ["H", 0.2085, 0.7442, 0.2591], ["H", 0.9468, 0.1572, 0.2556], ["H", 0.5664, 0.8842, 0.2479], ["H", 0.864, 0.0134, 0.8659], ["H", 0.7417, 0.5449, 0.9113], ["H", 0.0581, 0.5529, 0.8975], ["H", 0.2015, 0.3188, 0.9023]]}, "structure_after_r2scan": {"lattice_angstrom": [[12.271, 0.0, 0.0], [-6.135, 10.627, 0.0], [0.0, 0.0, 24.908]], "sites_fractional": [["Mo", 0.1019, 0.6146, 0.0732], ["Te", 0.7726, 0.286, 0.0025], ["Te", 0.7717, 0.2831, 0.1456], ["Mo", 0.2714, 0.957, 0.0717], ["Te", 0.9379, 0.6175, 0.0018], ["Te", 0.9402, 0.6171, 0.1478], ["Mo", 0.1016, 0.1157, 0.0741], ["Te", 0.773, 0.7865, 0.0039], ["Te", 0.7705, 0.7857, 0.1454], ["Mo", 0.2744, 0.4535, 0.0733], ["Te", 0.9396, 0.1192, 0.0003], ["Te", 0.9389, 0.1185, 0.147], ["Mo", 0.4417, 0.7842, 0.0705], ["Te", 0.1056, 0.4499, 0.0009], ["Te", 0.1073, 0.4517, 0.1455], ["Mo", 0.4406, 0.2831, 0.0752], ["Te", 0.1008, 0.9498, 0.0005], ["Te", 0.1057, 0.952, 0.1462], ["Mo", 0.6025, 0.6157, 0.0737], ["Te", 0.2736, 0.2829, 0.0035], ["Te", 0.2712, 0.2844, 0.146], ["Mo", 0.7732, 0.9565, 0.0736], ["Te", 0.4396, 0.616, 0.9989], ["Te", 0.4391, 0.62, 0.1451], ["Mo", 0.6021, 0.1167, 0.0732], ["Te", 0.2701, 0.7854, 0.0015], ["Te", 0.2728, 0.7871, 0.1407], ["Mo", 0.7733, 0.454, 0.0751], ["Te", 0.4389, 0.1203, 0.9993], ["Te", 0.4369, 0.115, 0.1462], ["Mo", 0.9398, 0.7827, 0.0752], ["Te", 0.6042, 0.4484, 0.0029], ["Te", 0.6054, 0.452, 0.1476], ["Mo", 0.9408, 0.2836, 0.0739], ["Te", 0.6076, 0.9546, 0.9994], ["Te", 0.6029, 0.9499, 0.1437], ["O", 0.2384, 0.0905, 0.6893], ["O", 0.6244, 0.8612, 0.5485], ["O", 0.0689, 0.0544, 0.826], ["O", 0.2575, 0.3138, 0.7635], ["O", 0.2708, 0.2, 0.3703], ["Ca", 0.6876, 0.0678, 0.5725], ["O", 0.5298, 0.4481, 0.3388], ["Ca", 0.2453, 0.8841, 0.7398], ["O", 0.4898, 0.8814, 0.8578], ["O", 0.8003, 0.3369, 0.7221], ["Hf", 0.1004, 0.1764, 0.3488], ["Ca", 0.2844, 0.7605, 0.6066], ["Ca", 0.7932, 0.0209, 0.7028], ["O", 0.0835, 0.6267, 0.8717], ["O", 0.5259, 0.9006, 0.4387], ["O", 0.1373, 0.9262, 0.4894], ["Ca", 0.485, 0.2863, 0.4849], ["O", 0.9453, 0.3405, 0.3933], ["Ca", 0.2529, 0.4557, 0.6977], ["O", 0.6183, 0.0052, 0.6567], ["O", 0.8425, 0.4842, 0.6132], ["O", 0.7881, 0.4448, 0.3275], ["Hf", 0.1216, 0.4821, 0.3726], ["O", 0.299, 0.6945, 0.5189], ["O", 0.981, 0.5124, 0.5019], ["O", 0.9615, 0.9802, 0.7137], ["O", 0.3413, 0.1273, 0.7955], ["O", 0.404, 0.0588, 0.4727], ["Hf", 0.6559, 0.0059, 0.8277], ["Ca", 0.0617, 0.9168, 0.2858], ["O", 0.9489, 0.1725, 0.2971], ["Ca", 0.9117, 0.6366, 0.8362], ["Ca", 0.6993, 0.8892, 0.4646], ["O", 0.107, 0.833, 0.8135], ["O", 0.8298, 0.8198, 0.5156], ["O", 0.3902, 0.9451, 0.56], ["Ca", 0.5357, 0.5926, 0.6641], ["O", 0.167, 0.9022, 0.6026], ["O", 0.2076, 0.3793, 0.3393], ["Ca", 0.7887, 0.9778, 0.3281], ["Ca", 0.0601, 0.2288, 0.8025], ["O", 0.636, 0.2315, 0.5804], ["Hf", 0.2137, 0.7762, 0.3541], ["O", 0.2631, 0.0174, 0.9056], ["Hf", 0.7547, 0.8403, 0.5898], ["O", 0.3788, 0.751, 0.2572], ["O", 0.6592, 0.1689, 0.8351], ["O", 0.1532, 0.7789, 0.272], ["O", 0.8372, 0.6404, 0.4428], ["O", 0.83, 0.1341, 0.7838], ["O", 0.3948, 0.3838, 0.667], ["Ca", 0.5895, 0.383, 0.6112], ["Hf", 0.9788, 0.1912, 0.5859], ["O", 0.6101, 0.3062, 0.4159], ["Ca", 0.9578, 0.6002, 0.2926], ["O", 0.6826, 0.4491, 0.5219], ["O", 0.2421, 0.1831, 0.504], ["Ca", 0.4882, 0.0586, 0.2784], ["Ca", 0.5422, 0.265, 0.8447], ["Ca", 0.2597, 0.848, 0.87], ["Hf", 0.8232, 0.2976, 0.7962], ["Hf", 0.6091, 0.3323, 0.3395], ["O", 0.1965, 0.4792, 0.4463], ["O", 0.5985, 0.665, 0.4648], ["O", 0.6245, 0.9725, 0.2807], ["Ca", 0.4068, 0.4472, 0.8298], ["Ca", 0.8572, 0.2952, 0.3105], ["Hf", 0.234, 0.335, 0.4746], ["Hf", 0.6707, 0.402, 0.7337], ["Hf", 0.9061, 0.2063, 0.4539], ["O", 0.9025, 0.8159, 0.6215], ["O", 0.7781, 0.2546, 0.4809], ["O", 0.0532, 0.4714, 0.2934], ["Hf", 0.1453, 0.5573, 0.8037], ["O", 0.0514, 0.6055, 0.3819], ["Hf", 0.3633, 0.2505, 0.7279], ["Ca", 0.9878, 0.6859, 0.6149], ["Hf", 0.2801, 0.0301, 0.5425], ["O", 0.4261, 0.6931, 0.6267], ["O", 0.5331, 0.2589, 0.6931], ["Ca", 0.0225, 0.0181, 0.4987], ["Hf", 0.3856, 0.8729, 0.4842], ["O", 0.047, 0.8225, 0.7063], ["O", 0.7673, 0.9645, 0.8751], ["Hf", 0.1407, 0.5113, 0.5268], ["Ca", 0.9695, 0.4149, 0.6588], ["O", 0.277, 0.744, 0.7947], ["O", 0.6433, 0.1863, 0.3298], ["O", 0.6793, 0.8053, 0.6688], ["Ca", 0.8148, 0.7478, 0.7034], ["O", 0.3959, 0.1924, 0.5808], ["O", 0.8504, 0.7709, 0.7966], ["O", 0.6921, 0.5417, 0.6903], ["O", 0.1781, 0.1648, 0.2749], ["O", 0.2875, 0.6514, 0.3516], ["Ca", 0.8402, 0.4493, 0.4251], ["Hf", 0.0724, 0.9702, 0.6498], ["Ca", 0.8661, 0.7728, 0.3729], ["O", 0.6424, 0.7572, 0.3457], ["Ca", 0.7273, 0.7596, 0.8667], ["Hf", 0.7171, 0.6306, 0.5018], ["O", 0.974, 0.9871, 0.3509], ["O", 0.4024, 0.2966, 0.8841], ["Hf", 0.0172, 0.9101, 0.778], ["O", 0.8693, 0.2691, 0.5918], ["Ca", 0.4755, 0.5595, 0.3956], ["O", 0.2856, 0.5403, 0.8255], ["O", 0.1585, 0.2501, 0.8818], ["Hf", 0.5094, 0.8278, 0.6827], ["O", 0.4029, 0.466, 0.2546], ["O", 0.8393, 0.0261, 0.6155], ["O", 0.637, 0.636, 0.5783], ["O", 0.5217, 0.3803, 0.7775], ["O", 0.1107, 0.5063, 0.7292], ["Hf", 0.7956, 0.3662, 0.551], ["Ca", 0.2533, 0.0214, 0.4102], ["O", 0.7847, 0.6283, 0.9008], ["O", 0.8625, 0.7252, 0.2874], ["Ca", 0.2621, 0.5333, 0.2681], ["O", 0.248, 0.8126, 0.4335], ["Hf", 0.249, 0.1379, 0.8612], ["O", 0.4089, 0.4103, 0.4544], ["O", 0.5358, 0.6586, 0.843], ["O", 0.0686, 0.1961, 0.4294], ["O", 0.0813, 0.0883, 0.5892], ["O", 0.0498, 0.3087, 0.5182], ["Hf", 0.4399, 0.7246, 0.8056], ["Ca", 0.6373, 0.6207, 0.2824], ["Ca", 0.6128, 0.1185, 0.4177], ["Ca", 0.0473, 0.7214, 0.4595], ["O", 0.4386, 0.6567, 0.7316], ["O", 0.2799, 0.4436, 0.5438], ["O", 0.1122, 0.5708, 0.5989], ["O", 0.8679, 0.0741, 0.5118], ["O", 0.3721, 0.8713, 0.6824], ["Hf", 0.3535, 0.3099, 0.2977], ["Ca", 0.2686, 0.276, 0.598], ["Ca", 0.4825, 0.0845, 0.6401], ["O", 0.5955, 0.8932, 0.7633], ["O", 0.0921, 0.8437, 0.3658], ["Ca", 0.4606, 0.6463, 0.5406], ["O", 0.7818, 0.0682, 0.4058], ["O", 0.463, 0.2351, 0.2825], ["O", 0.0921, 0.304, 0.643], ["O", 0.3761, 0.9381, 0.3448], ["O", 0.994, 0.3834, 0.8268], ["Ca", 0.4881, 0.8215, 0.3434], ["O", 0.7595, 0.4265, 0.8105], ["H", 0.4132, 0.7843, 0.2225], ["H", 0.2158, 0.7721, 0.2506], ["H", 0.9899, 0.1872, 0.2626], ["H", 0.5986, 0.9123, 0.2517], ["H", 0.857, 0.0219, 0.8737], ["H", 0.7232, 0.5449, 0.9122], ["H", 0.0554, 0.5623, 0.899], ["H", 0.2003, 0.3241, 0.9038]]}, "definitions": "The barrier for holes is the channel's valence edge less the insulator's, and that for electrons is the insulator's conduction edge less the channel's. By our own rule, the glass's valence edge passes over one filled level for every 20 anions, which in oxides usually puts it 0.2 to 0.7 eV under the highest, and with nitrogen can put it further. Its conduction edge passes over up to as many empty levels that are spread over fewer than ten atoms.", "run_times": ["r²SCAN and HSE06 on the channel in our DFT code, 2 runs (3 to 12 atoms): 17 to 235 s each on 16 vCPUs (AMD EPYC, Intel Xeon).", "melt, quench and vibrations of the glass with PET-MAD, 6 runs (108 atoms): 1,564 to 2,542 s each on 4 vCPUs (AMD EPYC).", "r²SCAN relaxation of the glass in our DFT code, 6 runs (108 atoms): 190 to 633 s each on 16 vCPUs (AMD EPYC, Intel Xeon).", "levels of the glass in our DFT code, once with HSE06 and twice with dielectric-dependent PBE0, 6 runs (108 atoms): 453 to 905 s each on 16 vCPUs (AMD EPYC, Intel Xeon).", "melt and quench of the film with PET-MAD, 16 runs (156 atoms): 2,237 to 2,769 s each on 4 vCPUs (AMD EPYC).", "relaxation of the sheet on the film with PET-MAD and D3, 16 runs (192 atoms): 594 to 1,136 s each on 4 vCPUs (AMD EPYC).", "r²SCAN+rVV10 relaxation of the stack in our DFT code, 16 runs (192 atoms): 153 to 518 s each on 16 vCPUs (AMD EPYC, Intel Xeon)."]}